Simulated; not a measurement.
{"film": "amorphous Ga–Zn oxide (Ga:Zn = 1:1)", "defect": "an oxygen vacancy", "method": "Plane-wave PAW DFT in VASP 6.6.1, with the potentials In_d, Ga_d_GW, Zn, O and H, at 450 eV, in a periodic amorphous cell of about 72 metal atoms, made self-consistent at the one k-point (¼, ¼, ¼). Each run begins with a rough one in PBEsol, which in a charged cell gives a BRMIX warning, as it starts from neutral atoms. Every run is a single point at a structure that r²SCAN relaxed in our DFT code, in a cell that a learned potential had quenched. A defect's structure is a minimum from a search about one site. It needn't be the lowest there, nor its charge the stable one. The cell has one defect for about 100 O, and a uniform background cancels any charge. Its O are matched to the perfect film's by the least movement, which also names any vacant site, and a distance from the defect is from the nearest of that site and its H. r²SCAN and LAK are meta-GGAs, and HSE06 is a screened hybrid. A hyperfine coupling, as ESR or ENDOR sees it, is between the cell's one unpaired electron and a nucleus, with the atoms at rest, scalar relativity and no spin–orbit coupling. It has an isotropic (Fermi contact) part and a dipolar one, and its principal values include both. The core's polarisation is included for O, and left out for the metals. The nuclear g-factors are 5.586 for ¹H, −0.758 for ¹⁷O, 1.231 for ¹¹⁵In, 1.344 for ⁶⁹Ga and 0.350 for ⁶⁷Zn, from PySCF's table. An atom's spin is that within its own sphere, so the atoms' spins add up to less than one, and H's small sphere holds only about 37% of a neutral H atom's. The spread is the share of the atoms over which the spin lies, by the participation ratio of their spins' sizes. The pattern's standard deviation is that in field of all the ESR lines together, resolved splittings included, from the couplings of all the cell's In, Ga and H, taken as those isotopes, over all directions, at a g of 2 and in a much greater field. It isn't one line's width, and where one nucleus gives most of it, ESR may see separate lines. In, Ga and Zn count as bonded to O within 2.65, 2.35 and 2.5 Å, and to H within 2.45, 2.2 and 2.25, and H to O within 1.3.", "film's_making": "The film is modelled by 8 cubic, periodic and stoichiometric cells of 162 atoms, with no surface and no hydrogen of their own. A learned potential cooled each from a melt, at 10 K/ps from 1,900 to 700 K, at no pressure. r²SCAN relaxed the cells to zero pressure, though a cube keeps a shear stress of about 1 GPa, and aged them: it put a vacancy (neutral, and +2) or a proton at each O, or a hydride beside each metal atom, relaxed, undid that and relaxed again, and kept any form that was over 0.04 eV lower with no O–O or metal–metal bond. A wider search can still find lower ones. A sputtered or ALD film isn't made so, and its structure may differ.", "known_errors": "Such a form is almost never the stable one, and many sites have none. Of about 2,100, 99% lay over the mean of the two neighbouring charges in HSE06, and a neutral H atom by 1.7 to 3.2 eV. In eight small radicals in r²SCAN, each element's largest principal values were on average within 3% of those of PySCF with all electrons. In another, whose spin lies in a p orbital of O, r²SCAN's isotropic part there was 50% too large, and HSE06's 4%. At a Zn with spin in its d shell, the core's term that is left out can exceed the isotropic coupling. In six defects' cells in r²SCAN, four k-points moved the largest isotropic coupling by at most 3%, though in three the gap closed, so a larger cell, which wasn't tried, might not hold the electron so. LAK's and HSE06's values are at r²SCAN's structure, and would differ at their own. No second code has repeated a film.", "lab_check": "Against the largest principal values at ten nuclei, of interstitial Zn in ZnSe, H in CaF₂, muonium in MgO and the radicals ZnH, GaO and InO, HSE06's median miss was 5%, with eight within 30%, which passes our bars of 15% and three quarters. r²SCAN's was 5%, and LAK's 6%. But the only Ga and In among them, in GaO and InO, were 46 and 68% too small in HSE06, 30 and 44% in r²SCAN, and 10 and 12% in LAK. We found no measured coupling of a vacancy, or in a film.", "series": "Hyperfine couplings: oxygen vacancies in amorphous Ga–Zn oxide (Ga:Zn = 1:1)", "cell": {"name": "cell 2, site 102", "atoms_with_no_defect": "Ga36 Zn36 O90", "side_Å": 12.53, "film's_density_g/cm³": 5.17}, "charge": "+1", "metals_about_the_vacant_site_in_the_perfect_film": "Ga3", "electrons": "one more than O²⁻, OH⁻, H⁻ and H₂ need", "spin's_spread": {"r²SCAN": 0.048, "LAK": 0.047, "HSE06": 0.043}, "atom_with_the_most_spin_in_its_sphere": {"r²SCAN": "Ga 23", "LAK": "Ga 23", "HSE06": "Ga 23"}, "nuclei,_which_are_any_H_and_the_atoms_with_the_most_spin_or_contact_density": [{"nucleus": "⁶⁹Ga of atom 23", "neighbours": "O at 1.79, 1.85 and 1.87 Å; nearest metal Ga at 2.60 Å", "from_the_defect_Å": 1.61, "in_the_perfect_film": "O at 1.79, 1.85, 1.85 and 1.85 Å; nearest metal Ga at 2.88 Å", "moved_from_there_Å": 0.26, "spin_in_s,_p_and_d": {"r²SCAN": "0.051 0.094 0.018", "LAK": "0.053 0.095 0.017", "HSE06": "0.055 0.099 0.020"}, "isotropic_coupling_MHz": {"r²SCAN": 951, "LAK": 966, "HSE06": 997}, "principal_values_MHz": {"r²SCAN": [881, 887, 1085], "LAK": [893, 897, 1107], "HSE06": [925, 929, 1137]}}, {"nucleus": "⁶⁹Ga of atom 19", "neighbours": "O at 1.80, 1.83 and 1.84 Å; nearest metal Ga at 2.60 Å", "from_the_defect_Å": 1.94, "in_the_perfect_film": "O at 1.80, 1.84, 1.85 and 1.86 Å; nearest metal Ga at 2.88 Å", "moved_from_there_Å": 0.19, "spin_in_s,_p_and_d": {"r²SCAN": "0.038 0.080 0.017", "LAK": "0.038 0.082 0.017", "HSE06": "0.041 0.087 0.018"}, "isotropic_coupling_MHz": {"r²SCAN": 690, "LAK": 688, "HSE06": 729}, "principal_values_MHz": {"r²SCAN": [632, 633, 805], "LAK": [626, 627, 811], "HSE06": [668, 669, 849]}}, {"nucleus": "¹⁷O of atom 139", "neighbours_(and_how_many_O_each_metal_has)": "Ga at 1.85 Å (4 O), Ga at 1.87 Å (3 O), Ga at 2.00 Å (5 O)", "from_the_defect_Å": 2.74, "in_the_perfect_film": "Ga at 1.84 Å (4 O), Ga at 1.85 Å (4 O), Ga at 2.01 Å (5 O)", "moved_from_there_Å": 0.05, "spin_in_s,_p_and_d": {"r²SCAN": "0.006 0.083 0.000", "LAK": "0.007 0.083 0.000", "HSE06": "0.007 0.081 0.000"}, "isotropic_coupling_MHz": {"r²SCAN": -56.4, "LAK": -61.1, "HSE06": -57.2}, "principal_values_MHz": {"r²SCAN": [-39.3, -39.8, -90.2], "LAK": [-44.8, -45.4, -93.1], "HSE06": [-40.2, -40.7, -90.8]}}, {"nucleus": "¹⁷O of atom 126", "neighbours_(and_how_many_O_each_metal_has)": "Ga at 1.79 Å (3 O), Zn at 1.94 Å (5 O), Zn at 1.97 Å (4 O)", "from_the_defect_Å": 2.89, "in_the_perfect_film": "Ga at 1.79 Å (4 O), Zn at 1.94 Å (5 O), Zn at 1.95 Å (4 O)", "moved_from_there_Å": 0.08, "spin_in_s,_p_and_d": {"r²SCAN": "0.003 0.087 0.000", "LAK": "0.003 0.086 0.000", "HSE06": "0.003 0.083 0.000"}, "isotropic_coupling_MHz": {"r²SCAN": -20.9, "HSE06": -18.1}, "principal_values_MHz": {"r²SCAN": [-3.3, -3.6, -55.9], "LAK": [-8.0, -8.5, -57.3], "HSE06": [-1.1, -1.5, -51.7]}}, {"nucleus": "⁶⁹Ga of atom 1", "neighbours": "O at 1.81, 1.82, 1.85 and 1.91 Å; nearest metal Zn at 2.97 Å", "from_the_defect_Å": 4.33, "in_the_perfect_film": "O at 1.81, 1.82, 1.84 and 1.91 Å; nearest metal Zn at 2.98 Å", "moved_from_there_Å": 0.03, "spin_in_s,_p_and_d": {"r²SCAN": "0.001 0.002 0.002", "LAK": "0.001 0.002 0.002", "HSE06": "0.001 0.002 0.001"}, "isotropic_coupling_MHz": {"r²SCAN": 25.7, "LAK": 22.6, "HSE06": 23.6}, "principal_values_MHz": {"r²SCAN": [23.0, 24.0, 30.1], "LAK": [20.0, 20.8, 27.2], "HSE06": [21.0, 21.8, 27.9]}}, {"nucleus": "⁶⁹Ga of atom 12", "neighbours": "O at 1.87, 1.92, 1.95, 1.95 and 1.97 Å; nearest metal Ga at 2.87 Å", "from_the_defect_Å": 4.58, "in_the_perfect_film": "O at 1.87, 1.88, 1.93, 1.96 and 2.00 Å; nearest metal Ga at 2.87 Å", "moved_from_there_Å": 0.06, "spin_in_s,_p_and_d": {"r²SCAN": "0.001 0.002 0.001", "LAK": "0.001 0.002 0.001", "HSE06": "0.001 0.002 0.001"}, "isotropic_coupling_MHz": {"r²SCAN": 28.4, "LAK": 26.8, "HSE06": 25.2}, "principal_values_MHz": {"r²SCAN": [26.4, 26.9, 31.9], "LAK": [24.7, 25.1, 30.6], "HSE06": [23.4, 23.7, 28.5]}}], "ESR_pattern's_standard_deviation_mT": {"whole": {"r²SCAN": 47.2, "LAK": 47.7, "HSE06": 49.6}, "without_the_nucleus_that_adds_most": {"r²SCAN": 27.8, "LAK": 27.8, "HSE06": 29.3}}, "run_times": ["r²SCAN single point with spin, and hyperfine couplings, in VASP (161 atoms): 1,033 s on 16 vCPUs (Intel Xeon).", "LAK single point with spin, and hyperfine couplings, in VASP (161 atoms): 1,558 s on 16 vCPUs (AMD EPYC).", "HSE06 single point with spin, and hyperfine couplings, in VASP (161 atoms): 2,972 s on 32 vCPUs (Intel Xeon)."]}